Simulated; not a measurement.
{"formula": "FrNpS2", "space_group": "P6_3/mmc", "property": "electric field gradients and quadrupole couplings", "method": {"name": "r²SCAN+rVV10", "program": "dft", "known_error": "In our tests on 74 crystals, none a known magnet or with a U, 83 quadrupole couplings lay typically 10% from the measured ones, but small ones can be far off, and in four salts with nearly degenerate d orbitals Fe's Mössbauer splittings were mostly 1.6 to 3 times too large."}, "notes": ["The gradients are for atoms at rest. Vzz is the tensor's principal value of largest size. A coupling is the size of eQVzz/h, for the isotope's tabulated quadrupole moment Q (Stone, IAEA, INDC(NDS)-0833, 2021).", "Spin–orbit coupling is left out, which can move the gradients at and beside Np. In our tests it moved some heavy elements' by next to nothing, and Bi's in Bi₂Se₃ by over half.", "We haven't compared a gradient at Fr with measurement, so the known error doesn't cover it.", "The gradients are those of the magnetic state, whose order, uneven filling of the orbitals or slight distortion can give a site a gradient or an asymmetry that the structure's symmetry forbids. Where it makes a site's atoms differ, the largest is given. An NQR line leaves out the hyperfine field of that order, which would split it.", "The remaining notes are on the crystal's structure and ground state.", "Nearly all the compounds of Fr from which the hull is built are copies of like elements' compounds, so a missing competing phase is likelier than usual.", "A partly filled 5f shell has several states in r²SCAN, and a calculation can end in one that is up to 0.1 eV per atom above the lowest, with another gap and another ranking of the magnetic orders.", "The ground state's moments on neptunium are the spins alone, without the orbital moments that spin–orbit coupling brings. The real moments on neptunium, and their order, may be quite different, or they may vanish.", "r²SCAN puts the filled 5f levels of neptunium too high and the empty ones too low, so the real gap may be much wider than r²SCAN's. Spin–orbit coupling, which is left out, splits the 5f bands of neptunium, and may change the band gap markedly.", "r²SCAN+rVV10 can choose the wrong magnetic order, or give one to a crystal that really has none."], "structure": {"cell": {"a": 4.2, "c": 16.307}, "sites": [["Fr", "2c", "1/3", "2/3", 0.25], ["Np", "2a", 0, 0, 0], ["S", "4f", "1/3", "2/3", 0.5906]], "relaxed_in": "r²SCAN+rVV10", "starting_structure": "a guess, made by putting other elements into another crystal's structure, with its cell estimated from like compounds, by learned potentials and a fit to DFT's volumes"}, "values": {"sites": {"Fr": {"Vzz_1e21_V_per_m2": -41.1, "asymmetry": 0.0}, "Np": {"Vzz_1e21_V_per_m2": null}, "S": {"Vzz_1e21_V_per_m2": 0.75, "asymmetry": 0.09, "Vzz_axis": "along c", "isotope": "33S", "quadrupole_coupling_size_MHz": 1.26, "highest_NQR_line_MHz": 0.632}}}, "ground_state": {"method": "r²SCAN+rVV10", "program": "dft", "energy_above_hull_meV_per_atom": 0, "magnetic_order": "antiferromagnetic"}, "notes_on_the_results": {"notes": ["In 10²¹ V/m², Vzz comes out as +19.5 (asymmetry 0.05) at Np. That isn't given as a value, since the f shell may be partly filled, and this calculation can't be relied on for which of its orbitals are filled.", "Among the atoms of S, Vzz lies along 2 different directions.", "By Löwdin's projections, S's p orbital along the axis of Vzz holds 1.63 electrons, and the two across it 1.61 each on average. These counts move charge from anions to cations, so they compare only between sites with like neighbours, and to about 0.03 electron. In our tests an imbalance of under 0.2 electron followed the gradient poorly."]}, "run_times": {"this_property": ["r²SCAN+rVV10 single point with electric field gradients (16 atoms, 40 k-points, spin-polarised): 12 min on 16 vCPUs (Intel Xeon).", "r²SCAN+rVV10 single point (16 atoms, 40 k-points, spin-polarised): 8.5 min on 16 vCPUs (Intel Xeon).", "Together these used 5.6 vCPU-hours."]}}